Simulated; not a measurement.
{"formula": "Rb4NaNp3O12", "space_group": "Im-3m", "property": "refractive index and optical absorption", "method": {"name": "r²SCAN by independent particles, moved to HSE06's gap, without excitons, local fields, phonons or spin–orbit coupling", "program": "dft", "known_error": "We have no test on magnets, and in our tests on 54 other crystals with direct gaps over 1.2 eV, it missed the refractive index measured below the gap by 3% on average."}, "notes": ["Spin–orbit coupling, which is left out, splits a partly filled f shell, and may change the gap and this spectrum markedly.", "The onsets share the error of HSE06's gap. We have no test on such magnets, and in our tests on four magnetic dioxides of actinides HSE06 missed the measured gap by 0.3 eV on average.", "The remaining notes are on the crystal's structure and ground state.", "A partly filled 5f shell has several states in r²SCAN, and a calculation can end in one that is up to 0.1 eV per atom above the lowest, with another gap and another ranking of the magnetic orders.", "The ground state's moments on neptunium are the spins alone, without the orbital moments that spin–orbit coupling brings. The real moments on neptunium, and their order, may be quite different, or they may vanish.", "r²SCAN puts the filled 5f levels of neptunium too high and the empty ones too low, so the real gap may be much wider than r²SCAN's, as it was by 1.5 to 2 eV in our tests of three dioxides.", "With spin–orbit coupling a gap in r²SCAN is usually too narrow, so it needn't be nearer the real one than the gap without.", "r²SCAN can choose the wrong magnetic order, or give one to a crystal that really has none."], "caution": "Some of these results are doubtful; see the notes after them.", "values": {"refractive_index_at_long_wavelengths": 1.96, "electronic_permittivity": 3.86, "refractive_index_at_589_nm": 2.02, "abbe_number": 24, "onset_of_direct_absorption_at_1_per_μm_eV": 4.11, "onset_above_band_gap_eV": 1.2, "onset_of_direct_absorption_at_10_per_μm_eV": 4.38, "direct_absorption_at_589_nm_per_μm": 0, "efficiency_of_an_ideal_solar_cell_0.5_μm_thick_by_direct_absorption_percent": 0.2}, "structure": {"cell": {"a": 8.658}, "sites": [["Rb", "8c", 0.25, 0.25, 0.25], ["Na", "2a", 0, 0, 0], ["Np", "6b", 0, 0.5, 0.5], ["O", "12d", 0.25, 0, 0.5], ["O", "12e", 0.2844, 0, 0]], "relaxed_in": "r²SCAN", "starting_structure": "a calculated one from the Alexandria database"}, "ground_state": {"method": "r²SCAN", "program": "dft", "energy_above_hull_meV_per_atom": 0, "magnetic_order": "antiferromagnetic"}, "notes_on_the_results": {"notes": ["Every transition is moved up by 2.36 eV, which makes the least direct gap 2.93 eV, as in HSE06. The band gap in HSE06 is 2.91 eV, and without phonons nothing is absorbed between the two. The calculated cell is nearly 4 copies of a smaller one, whose bands it folds together, so the least direct gap here may be an indirect gap of that smaller cell.", "The transition across r²SCAN's least direct gap, at H in this cell's folded zone, is forbidden or nearly so: its Kane energy 2|p|²/m is under 0.01 eV. No transition at that point up to 3.0 eV higher has a mean Kane energy of 1 eV.", "Direct absorption that is under 1 per μm, but can still matter in a thick piece, begins at the least direct gap of 2.93 eV.", "Some polarisation reaches 1 per μm at 4.11 eV, and at 4.22 eV all of them do, a spread of 0.11 eV.", "Up to 10 eV, the mean ε₂, smoothed by 0.1 eV, has peaks of 3.2 at 4.8 eV, 2.7 at 6.2 eV, 3.6 at 7.2 eV and 3.4 at 8.6 eV.", "Sunlight (AM1.5G) offers 2.4 mA/cm² above the band gap of 2.91 eV, of which a film 500 nm thick on a mirror, with no reflection at its front, absorbs 0.1. With only the radiative loss of a perfect absorber with that gap, a film's efficiency would be 0.2%. That is as uncertain as the absorption near the edge.", "The shift exceeds the gap that it corrects, so the strength of the absorption near the edge is uncertain. Where that absorption is strong, the index is uncertain too, even at long wavelengths. In a magnet one shift for all transitions is crude, and those within an ion's own shell, which colour many such crystals, are missing. Its magnetic order, with its orbitals, has less symmetry than the given structure, and so adds to any difference between polarisations. Domains, or warmth, would average that part out. With Np, spin–orbit coupling could lower the edge by anything from almost nothing to about 1.2 eV, and no value from this spectrum is corrected for that. If p, d or f levels of Np form a band edge, spin–orbit coupling mixes them, which can brighten a weak or forbidden transition, though not one that parity forbids, and can shrink the spread between polarisations. r²SCAN misplaces the f levels of Np, so the transitions from or to them are unreliable.", "The order of its spins splits polarisations that the given structure makes alike, so the spread of the onsets is unsure, and the birefringence may owe something to that order.", "The remaining notes are on the crystal's structure and ground state.", "A distortion to a lower symmetry shifts atoms by up to 0.07 Å, which is averaged out in the structure that is given."]}, "run_times": {"this_property": ["HSE06 single point with band energies, 2 runs (20 atoms, 3×3×3 k-mesh, bands at 5 k-points, spin-polarised): 2.9 to 3.6 min each on 16 vCPUs.", "PBEsol+U single point, 2 runs (20 atoms, 2×2×2 k-mesh, spin-polarised): 50 to 51 s each on 4 vCPUs (Intel Xeon).", "PBEsol+U search for the lowest filling of the orbitals (20 atoms, 2×2×2 k-mesh, spin-polarised, light settings): 3.4 min on 4 vCPUs (Intel Xeon).", "r²SCAN single point with independent-particle optics, 2 runs (20 atoms, 108 k-points, spin-polarised): 52 s (1 k-point for the optics, 63 empty bands) and 16 min (103 empty bands, k·p interpolation between the k-points) on 16 vCPUs (Intel Xeon).", "Together these used 6.5 vCPU-hours."]}}